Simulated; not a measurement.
{"formula": "Y2Ir3Ge5", "space_group": "Cmc2_1", "property": "Bader charges", "method": {"name": "r²SCAN, with Bader's analysis of the density", "program": "our DFT code", "known_error": "In our tests on over 100 crystals, our DFT code's and VASP's mean charges of an element differed by 0.01 e in the median, and by about 0.3 e at most, in perchlorates, where our DFT code's match a calculation with all the electrons."}, "notes": ["Sites are numbered by element in the order of the structure's list, and are given only where an element's atoms differ by 0.05 e or more.", "A Bader charge is not an oxidation state: in a salt it's usually smaller, and in an alloy it also counts how the atoms share the space.", "Our own script averages the atoms' charges, and gives any maximum of the density on a bond between two like atoms of a non-metal or metalloid to those atoms.", "Electrons between the atoms, as in an electride, count as an atom's unless the density has a maximum there.", "The values leave out spin–orbit coupling."], "structure": {"cell": {"a": 4.196, "b": 24.61, "c": 6.84}, "sites": [["Y", "4a", 0, 0.0205, 0], ["Y", "4a", 0, 0.3241, 0.0073], ["Ir", "4a", 0, 0.1066, 0.2703], ["Ir", "4a", 0, 0.2788, 0.4966], ["Ir", "4a", 0, 0.4455, 0.2181], ["Ge", "4a", 0, 0.1001, 0.6374], ["Ge", "4a", 0, 0.2063, 0.2087], ["Ge", "4a", 0, 0.2089, 0.7853], ["Ge", "4a", 0, 0.3822, 0.5257], ["Ge", "4a", 0, 0.4521, 0.8374]], "relaxed_in": "r²SCAN", "starting_structure": "a calculated one from the Alexandria database"}, "values": {"mean_charges_e": {"Y": 1.72, "Ir": -1.3, "Ge": 0.09}, "charges_of_unlike_sites_e": {"Ir1": -1.32, "Ir2": -1.17, "Ir3": -1.4, "Ge1": 0.03, "Ge2": 0.19, "Ge3": 0.0, "Ge4": 0.26, "Ge5": -0.04}, "mean_basin_volumes_Å3": {"Y": 14.2, "Ir": 22.2, "Ge": 16.3}}, "ground_state": {"method": "r²SCAN", "program": "our DFT code", "energy_above_hull_meV_per_atom": 43, "magnetic_order": "none"}, "notes_on_the_results": {"notes": ["The remaining notes are on the crystal's structure and ground state.", "The crystal lies 43 meV per atom above another structure of this formula, one from the Materials Project in space group Ibam."]}, "run_times": {"this_property": ["Our DFT code, r²SCAN single point with Bader charges (20 atoms, 288 k-points): 64 s on 16 vCPUs (Intel Xeon)."]}}